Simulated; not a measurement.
{"formula": "MgGeP2", "space_group": "I-42d", "property": "elastic stiffness", "method": {"name": "r²SCAN, from the stresses under strains of about 1% with the atoms relaxed, at 0 K", "program": "dft", "known_error": "In our tests of r²SCAN on semiconductors and insulators without moments, the bulk modulus was typically 6% from the measured one (167 crystals), and the shear modulus 4%, mostly too high (57)."}, "notes": ["The constants are the independent ones, in Voigt's notation, with x along a and y in the plane of a and b.", "The first three moduli are a polycrystal's, as Hill's means of Reuss's and Voigt's bounds, and they give the sound speeds and the Debye temperature. The hydrostatic bulk modulus is a single crystal's, in the limit of zero pressure. The minimum conductivity is Cahill's estimate of what vibrations alone would carry in the same solid fully disordered, at high temperature, and isn't the crystal's.", "An elastically stable crystal can still have unstable vibrations.", "The remaining notes are on the crystal's structure and ground state.", "The gap in r²SCAN is typically 20 to 30% too narrow, by our tests."], "values": {"bulk_modulus_GPa": 71.4, "shear_modulus_GPa": 35.1, "young_modulus_GPa": 90.5, "poisson_ratio": 0.29, "elastically_stable": true, "elastic_constants_GPa": {"C11": 112, "C12": 50.8, "C13": 58.4, "C33": 86.3, "C44": 50.6, "C66": 41.2}, "density_g_per_cm3": 2.99, "hydrostatic_bulk_modulus_GPa": 71.1, "bulk_modulus_bounds_GPa": [71.1, 71.8], "shear_modulus_bounds_GPa": [32.1, 38.0], "universal_anisotropy_index": 0.93, "bulk_over_shear_modulus": 2.04, "young_moduli_along_x_y_z_GPa": [71.0, 71.0, 44.5], "linear_compressibilities_along_x_y_z_per_TPa": [3.85, 3.85, 6.38], "longitudinal_sound_speed_km_per_s": 6.29, "transverse_sound_speed_km_per_s": 3.42, "mean_sound_speed_km_per_s": 3.82, "debye_temperature_K": 406, "minimum_lattice_thermal_conductivity_W_per_m_K": 0.93}, "measured": ["Measured on MgGeP2 (sphalerite, F-43m): density 2.92 g/cm³ (298 K, X-ray)."], "structure": {"cell": {"a": 5.766, "c": 10.611}, "sites": [["Mg", "4a", 0, 0, 0], ["Ge", "4b", 0, 0, 0.5], ["P", "8d", 0.2805, 0.25, 0.125]], "relaxed_in": "r²SCAN", "starting_structure": "a calculated one from the Materials Project"}, "ground_state": {"method": "r²SCAN", "program": "dft", "energy_above_hull_meV_per_atom": 4, "magnetic_order": "none"}, "run_times": {"this_property": ["r²SCAN relaxation in a fixed cell for the elastic constants, 2 runs (8 atoms, 5×5×5 k-mesh, 4 steps): 12 to 21 s each on 16 vCPUs (AMD EPYC).", "r²SCAN relaxation in a fixed cell for the elastic constants, 2 runs (8 atoms, 5×5×5 k-mesh, 5 steps): 47 to 49 s each on 4 vCPUs (Intel Xeon).", "Together these used 15 vCPU-minutes."]}}